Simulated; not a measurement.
{"title": "HF splitting its H–F bond, from starts over HfF and O, on bare monoclinic HfO₂(-111) (after 1 HF)", "sort": "a cation's further halogenation", "process": "chemical etching, by neutral molecules or atoms in a vacuum, with no ions, light or solvent", "equation": "*HfF + HF(g) → *HfF–F + H (on 1 O), where F111 is shared with Hf98", "notation": "A star marks an atom that is bound to the rest of the solid, a dot a dangling bond, and (g) one molecule or atom in the gas. A cation is written with every halogen that touches it, shared ones included, and without its other anions, so that isn't its valence.", "surface": "bare monoclinic HfO₂(-111). The surface had already been through *Hf + *O + HF(g) → *Hf–F + *O–H. Each earlier step gave the lowest such product that a search found, whatever its barrier.", "molecules": ["HF, hydrogen fluoride"], "series": [{"series": "A molecule parts over two of the surface's atoms (the etchant: HF; the proton's relay: none; the earlier steps: 1 × HF on one cation; the atoms to which its halves are drawn: a cation and O)", "what_changes": "the surface and its site", "here": "bare monoclinic HfO₂(-111); Hf and O"}, {"series": "A molecule parts over two of the surface's atoms (the etchant: HF; the proton's relay: none; the surface: bare monoclinic HfO₂(-111); the atoms to which its halves are drawn: Hf and O; the earlier steps' gas: HF)", "what_changes": "the number of earlier steps on that atom", "here": "1"}, {"series": "A molecule parts over two of the surface's atoms (the etchant: HX; the proton's relay: none; the surface: bare monoclinic HfO₂(-111); the earlier steps: 1 × HX on one Hf; the atoms to which its halves are drawn: Hf and O)", "what_changes": "the halogen X", "here": "F"}], "method": {"slab": "The slab was cut from the bulk crystal, with 3 trilayers, of which the lowest is held. Its back is bare and relaxed. For this record DFT relaxed all but the 36 held atoms of the slab's 110 (Hf₃₆HO₇₂F), in a periodic cell of 11.87 by 12.09 Å at 114° (1.31 nm²) that is 25 Å high.", "dft": "Plane-wave PAW DFT in our DFT code, with a cutoff of 570 eV (around which the plane waves fade out), the Γ point alone, Gaussian smearing of 0.01 eV and a dipole correction. Each gas is one molecule in a box, at the same cutoff. Structures were converged on r²SCAN+rVV10's own forces, to 0.03 eV/Å unless a doubt says otherwise, by our optimiser, in which a learned potential only chooses the next point. Each energy is then a single point with a search for lower electronic states, magnetic ones included. The values in HSE06-D3(BJ), rev-vdW-DF2, RPBE and ωB97M-V are such single points on r²SCAN+rVV10's structures, and not those methods' own minima or saddles. RPBE has no dispersion term, so can put a state that dispersion binds, as it does a large adsorbed molecule, far too high. VASP 6.6.1 repeated r²SCAN+rVV10's single points, with its own PAW datasets and a cutoff of 600 eV.", "search": "Paths were searched with the potential PET-MAD (PET-MAD-S 1.6, learned from r²SCAN without spin), with D3(BJ) added. From 7 choices of reacting atoms it relaxed 102 poses with the bonds half made, tried to climb from 9 of them to saddles, and drove the bonds from 10 other starts, and found 15 paths, repeats included. The choices were of these sorts: over two bonded atoms; over two atoms that aren't bonded. 4 of the lowest paths were then tried in DFT. The record gives one that runs downhill from the gas if there is one, and otherwise the lowest, preferring those without side reactions. Each saddle has a negative curvature in DFT, and was followed down on both sides. A lower path, or another reaction altogether, may exist. Any barrier between the gas and the path's start wasn't searched for in DFT. Beside those counts, a second search from 30 new starts, with another learned potential, offered DFT two further paths.", "zero_point_terms": "They are harmonic, from the vibrations of 6 atoms at and around the reacting bonds, with all the others held.", "warnings": "The optimiser's points go through the program's interface for dynamics, which can warn of a trajectory's energy whenever the search jumps to an unrelated structure. A real change of electronic state at a given structure shows against its single point, and is then listed as a doubt."}, "known_errors": ["This sort of step hasn't been checked against measurements. Where 17 saddles from the same search were set against experiments, mostly for small molecules on silicon and metals, r²SCAN+rVV10's energy from the gas was off by 0.38 eV on average (70% of their mean size), and too low in 16.", "In a random 44 steps with a whole barrier, a harder search from another seed moved that by a mean 0.04 eV (3%), and lowered no highest saddle by over 0.05 eV, but in two it found only a barrier 0.3 or 0.5 eV (5 or 48%) higher. Of eight with a partial or stray path, it lowered one by 1.05 eV (75% of those barriers' mean). Of 11 with no barrier, it gave a saddle in one. ", "Energies are electronic ones, extrapolated to no smearing, with no zero-point, thermal or entropy terms and no spin–orbit coupling. They hold for this slab and coverage, and the slab's size wasn't varied for this case.", "A surface that earlier steps prepared may not be in its lowest form. "], "doubts": ["Some of these results are doubtful; see the notes after them."], "reacting_bonds": {"mechanism_searched": "The molecule's F goes to Hf. Its H is drawn towards O, but may end elsewhere.", "site_and_mechanism": "over two bonded atoms", "bonds_to_form": ["Hf88–F111"], "bonds_to_break": ["F111–H112"], "pairs_that_the_search_drew_together": ["O101–H112"], "bonds_free_to_break_or_stay": ["Hf88–O101"]}, "outcome": "One saddle was found on the path. The lowest product found is another form of *HfF–F + H (on 1 O).", "values": [{"quantity": "barrier, for a later part of the step", "definition": "The energy of the saddle less that of the path's start.", "eV": {"r²SCAN+rVV10": 0.08, "HSE06-D3(BJ)": 0.12, "rev-vdW-DF2": 0.09, "RPBE": 0.16, "ωB97M-V": 0.05, "r²SCAN+rVV10 in VASP": 0.08}, "agreement": "The slab's 4 methods with dispersion span 0.07 eV.", "zero_point_term_to_add_eV": {"r²SCAN+rVV10": 0.0}}, {"quantity": "saddle's energy from the gas, for a later part of the step", "definition": "The energy of the saddle less that of the reactants apart. It's negative where the saddle lies below the gas's level.", "eV": {"r²SCAN+rVV10": -1.48, "HSE06-D3(BJ)": -1.32, "rev-vdW-DF2": -1.2, "RPBE": -0.73, "ωB97M-V": -1.4, "r²SCAN+rVV10 in VASP": -1.5}, "agreement": "The slab's 4 methods with dispersion agree on the sign, and span 0.28 eV, or 19% of r²SCAN+rVV10's value. RPBE, without dispersion, has the same sign as r²SCAN+rVV10.", "zero_point_term_to_add_eV": {"r²SCAN+rVV10": 0.11}}, {"quantity": "reverse barrier, for a part of the step", "definition": "The energy of the saddle less that of the path's end.", "eV": {"r²SCAN+rVV10": 0.05, "HSE06-D3(BJ)": 0.01, "rev-vdW-DF2": 0.05, "RPBE": 0.0, "ωB97M-V": 0.07, "r²SCAN+rVV10 in VASP": 0.05}, "agreement": "The slab's 4 methods with dispersion span 0.06 eV.", "zero_point_term_to_add_eV": {"r²SCAN+rVV10": -0.01}}, {"quantity": "adsorption energy", "definition": "The energy of the adsorbed complex less that of the reactants apart. It's negative where the gas binds, before it reacts. Only places near the reacting sites were searched.", "eV": {"r²SCAN+rVV10": -1.29, "HSE06-D3(BJ)": -1.13, "rev-vdW-DF2": -1.11, "RPBE": -0.65, "ωB97M-V": -1.21, "r²SCAN+rVV10 in VASP": -1.3}, "agreement": "The slab's 4 methods with dispersion agree on the sign, and span 0.18 eV, or 14% of r²SCAN+rVV10's value. RPBE, without dispersion, has the same sign as r²SCAN+rVV10.", "zero_point_term_to_add_eV": {"r²SCAN+rVV10": 0.06}}, {"quantity": "reaction energy", "definition": "The energy of the path's end less that of the reactants apart. It's negative where the step releases energy. The product is the minimum in which this path ends, and may not be the lowest.", "eV": {"r²SCAN+rVV10": -1.54, "HSE06-D3(BJ)": -1.33, "rev-vdW-DF2": -1.24, "RPBE": -0.73, "ωB97M-V": -1.46, "r²SCAN+rVV10 in VASP": -1.55}, "agreement": "The slab's 4 methods with dispersion agree on the sign, and span 0.30 eV, or 19% of r²SCAN+rVV10's value. RPBE, without dispersion, has the same sign as r²SCAN+rVV10.", "zero_point_term_to_add_eV": {"r²SCAN+rVV10": 0.12}}, {"quantity": "reaction energy to the lowest product found", "definition": "The energy of the same bond's splitting, to the lowest product found, which a separate search for this surface's adsorbed forms had reached, and DFT relaxed again here. No path to that product was calculated. This case's series take this value. In it Hf88 is bonded to F111, O96, O86, O79, F109, O101, O77 and O67; O101 is bonded to Hf91, Hf98 and Hf88; O108 is bonded to H112, Hf84 and Hf98; F111 is bonded to Hf88; H112 is bonded to O108. The lowest product also has Hf98–F109 formed, which its energy includes.", "eV": {"r²SCAN+rVV10": -1.92, "HSE06-D3(BJ)": -1.71, "rev-vdW-DF2": -1.62, "RPBE": -1.07, "ωB97M-V": -1.93, "r²SCAN+rVV10 in VASP": -1.94}, "agreement": "The slab's 4 methods with dispersion agree on the sign, and span 0.31 eV, or 16% of r²SCAN+rVV10's value. RPBE, without dispersion, has the same sign as r²SCAN+rVV10."}], "notes": ["No rate is given, since the barrier or the vibrations that were calculated don't support one."], "states": {"about": "All of these are r²SCAN+rVV10's, unless a key names another method. An atom's number is its place in the cell, and a bonded neighbour is any atom within about 1.3 times the sum of the covalent radii, which at a saddle can be a mere contact. Energies count from the surface before the step, with any arriving gas far away. An imaginary wavenumber is from DFT's curvature along a direction that the optimiser's model gave, so its size is a lower limit. Stiff vibrations are the harmonic ones above 1300 cm⁻¹, of the atoms around the reacting bonds alone. A slab's gap and edges are those of the whole thin slab at its k-points, surface states and underside included, so they aren't the material's own. Where a molecule has no bound empty level, its LUMO is a state of its box. The dipole is the whole cell's, and is positive where its positive end is on top.", "in_order": [{"state": "the surface before the step", "is": "a minimum", "lengths_Å": {"Hf88–O101": 2.18}, "bonded_neighbours_Å": {"Hf88": "F109 1.97, O96 2.11, O79 2.12, O86 2.14, O77 2.15, O101 2.18, O67 2.29", "O101": "Hf91 2.10, Hf98 2.17, Hf88 2.18"}, "bader_charges_e": {"Hf88": 2.75, "O101": -1.36}, "gap_eV": {"r²SCAN+rVV10": 4.56, "HSE06-D3(BJ)": 5.69}, "band_edges_from_the_vacuum_eV": {"r²SCAN+rVV10": {"highest_filled": -6.99, "lowest_empty": -2.43}, "HSE06-D3(BJ)": {"highest_filled": -7.68, "lowest_empty": -1.99}}, "dipole_e_Å": -0.09}, {"state": "the arriving gas", "is": "a molecule of HF", "lengths_Å": {"F111–H112": 0.92}, "stiff_vibrations_per_cm": [4095], "bonded_neighbours_Å": {"F111": "H112 0.92", "H112": "F111 0.92"}, "bader_charges_e": {"F111": -0.72, "H112": 0.72}, "homo_lumo_gap_eV": {"r²SCAN+rVV10": 9.73, "HSE06-D3(BJ)": 10.74}}, {"state": "the adsorbed complex", "is": "a minimum off the path, the lowest that was found with the gas whole, which may lie at another site", "energy_eV": -1.29, "lengths_Å": {"F111–H112": 1.05, "F111–Hf93": 2.19, "H112–F109": 1.28}, "stiff_vibrations_per_cm": [1970], "bonded_neighbours_Å": {"Hf93": "O72 2.07, O86 2.08, O105 2.12, O96 2.18, O81 2.22, O100 2.26, F111 2.19", "F109": "Hf88 2.09", "F111": "H112 1.05, Hf93 2.19", "H112": "F111 1.05"}, "bader_charges_e": {"Hf93": 2.75, "F109": -0.77, "F111": -0.77, "H112": 0.74, "sum over the atoms from the gas": -0.02}, "gap_eV": {"r²SCAN+rVV10": 4.54, "HSE06-D3(BJ)": 5.67}, "dipole_e_Å": 0.01, "other_bonds_since_the_reactants": "Hf93–F111 formed"}, {"state": "the path's start", "is": "a minimum", "energy_eV": -1.56, "lengths_Å": {"Hf88–F111": 3.4, "F111–H112": 1.82, "O101–H112": 0.98, "Hf88–O101": 2.34}, "stiff_vibrations_per_cm": [3578], "bonded_neighbours_Å": {"Hf88": "F109 1.97, O96 2.05, O86 2.11, O77 2.13, O79 2.14, O67 2.28, O101 2.34", "O101": "H112 0.98, Hf91 2.12, Hf88 2.34, Hf98 2.49", "F111": "Hf98 1.97", "H112": "O101 0.98"}, "bader_charges_e": {"Hf88": 2.76, "O101": -1.34, "F111": -0.75, "H112": 0.64, "sum over the atoms from the gas": -0.11}, "gap_eV": {"r²SCAN+rVV10": 4.54, "HSE06-D3(BJ)": 5.68}, "dipole_e_Å": -0.26, "other_bonds_since_the_reactants": "Hf98–F111 formed"}, {"state": "the saddle", "is": "a saddle", "energy_eV": -1.48, "lengths_Å": {"Hf88–F111": 2.7, "F111–H112": 1.91, "O101–H112": 0.97, "Hf88–O101": 2.34}, "angles_deg": {"H112–F111–Hf88": 68, "O101–Hf88–F111": 55}, "imaginary_wavenumber_per_cm": 85, "stiff_vibrations_per_cm": [3687], "bonded_neighbours_Å": {"Hf88": "F109 1.98, F111 2.70, O96 2.07, O86 2.10, O77 2.15, O79 2.17, O101 2.34, O67 2.35", "O101": "H112 0.97, Hf91 2.10, Hf88 2.34, Hf98 2.49", "F111": "Hf98 2.05, Hf88 2.70", "H112": "O101 0.97"}, "bader_charges_e": {"Hf88": 2.77, "O101": -1.32, "F111": -0.78, "H112": 0.63, "sum over the atoms from the gas": -0.15}, "gap_eV": {"r²SCAN+rVV10": 4.53, "HSE06-D3(BJ)": 5.67}, "dipole_e_Å": -0.13, "other_bonds_since_the_reactants": "Hf98–F111 formed"}, {"state": "the path's end", "is": "a minimum", "energy_eV": -1.54, "lengths_Å": {"Hf88–F111": 2.26, "F111–H112": 2.1, "O101–H112": 0.97, "Hf88–O101": 2.37}, "stiff_vibrations_per_cm": [3729], "bonded_neighbours_Å": {"Hf88": "F109 2.00, F111 2.26, O96 2.08, O86 2.10, O77 2.18, O79 2.20, O101 2.37, O67 2.42", "O101": "H112 0.97, Hf91 2.11, Hf88 2.37, Hf98 2.43", "F111": "Hf98 2.20, Hf88 2.26", "H112": "O101 0.97"}, "bader_charges_e": {"Hf88": 2.78, "O101": -1.3, "F111": -0.79, "H112": 0.61, "sum over the atoms from the gas": -0.17}, "gap_eV": {"r²SCAN+rVV10": 4.52, "HSE06-D3(BJ)": 5.64}, "dipole_e_Å": -0.02, "other_bonds_since_the_reactants": "Hf98–F111 formed"}]}, "structures": {"about": "Positions in Å of the reacting groups and the atoms that hold them, with the vacuum along +z. The minima and saddles are r²SCAN+rVV10's. The slab is periodic in its plane, so two bonded atoms may be printed a cell apart.", "the path's start": "O67 1.62 5.60 11.27; O77 3.21 7.16 12.77; O79 2.45 3.67 12.85; O86 0.82 7.43 13.67; Hf88 1.93 5.63 13.53; Hf91 4.53 3.08 13.58; O96 -0.04 5.06 13.44; Hf98 5.08 7.28 14.03; O101 4.06 5.03 14.28; F109 1.71 5.11 15.42; F111 4.12 7.01 15.73; H112 4.05 5.26 15.23", "the saddle": "O67 1.61 5.59 11.28; O77 3.22 7.16 12.71; O79 2.45 3.67 12.86; O86 0.84 7.42 13.70; Hf88 1.97 5.66 13.60; Hf91 4.53 3.05 13.57; O96 -0.02 5.08 13.52; Hf98 5.03 7.29 13.98; O101 4.12 4.99 14.26; F109 1.77 4.93 15.43; F111 3.53 7.00 15.35; H112 4.06 5.17 15.21", "the path's end": "O67 1.61 5.59 11.28; O77 3.25 7.16 12.65; O79 2.47 3.70 12.88; O86 0.83 7.44 13.63; Hf88 1.99 5.69 13.67; Hf91 4.54 3.06 13.57; O96 -0.01 5.10 13.61; Hf98 5.01 7.28 13.94; O101 4.18 5.02 14.29; F109 1.83 4.80 15.45; F111 3.16 7.00 15.10; H112 4.05 5.10 15.24"}, "notes_on_the_results": {"doubts": ["At the path's start F111–H112 parted already. No saddle was located for that, and one may lie higher."]}, "run_times": ["search for the lowest product with the learned potential PET-MAD and D3(BJ) (110 atoms): 491 s on 16 vCPUs (AMD EPYC).", "r²SCAN+rVV10 relaxation in our DFT code, with the learned potential PET-MAD choosing the steps, 10 runs (108 to 112 atoms): 45 to 195 s each on 16 vCPUs (AMD EPYC, AMD EPYC 9755).", "r²SCAN+rVV10 single point in our DFT code, with a search for lower electronic states, 13 runs (108 to 112 atoms): 79 to 253 s each on 16 vCPUs (AMD EPYC, AMD EPYC 9755).", "r²SCAN+rVV10 relaxation of a molecule in our DFT code, with the learned potential PET-MAD choosing the steps (2 atoms): 11 s on 8 vCPUs (AMD EPYC).", "r²SCAN+rVV10 single point of a molecule in our DFT code, with a search for lower electronic states (2 atoms): 17 s on 8 vCPUs (AMD EPYC).", "relaxations with the learned potential PET-MAD and D3(BJ) (110 atoms): 244 s on 8 vCPUs (AMD EPYC).", "search for the step's paths with the learned potential PET-MAD and D3(BJ) (112 atoms): 899 s on 16 vCPUs (AMD EPYC).", "starts for a second search with the learned potential PET-MAD and D3(BJ) (112 atoms): 263 s on 8 vCPUs (AMD EPYC).", "searches for saddles and their ends with a learned potential, and not DFT (112 atoms): 88 s on one shared H100.", "single points on a second search's paths with the learned potential PET-MAD and D3(BJ) (112 atoms): 98 s on 4 vCPUs (Intel Xeon).", "r²SCAN+rVV10 search for saddles and their ends in our DFT code, with the learned potential PET-MAD choosing the steps (112 atoms): 1,101 s on 16 vCPUs (AMD EPYC).", "rev-vdW-DF2 single point in our DFT code, with a search for lower electronic states, 3 runs (110 to 112 atoms): 71 to 125 s each on 16 vCPUs (AMD EPYC, AMD EPYC 9755).", "RPBE single point in our DFT code, with a search for lower electronic states, 3 runs (110 to 112 atoms): 64 to 92 s each on 16 vCPUs (AMD EPYC, AMD EPYC 9755, Intel Xeon).", "HSE06-D3(BJ) single point in our DFT code, with a search for lower electronic states, 2 runs (110 to 112 atoms): 20 to 21 s each on one H100.", "ωB97M-V single point in our DFT code, with a search for lower electronic states, 2 runs (110 to 112 atoms): 54 s each on one H100.", "rev-vdW-DF2 single point of a molecule in our DFT code, with a search for lower electronic states (2 atoms): 9 s on 8 vCPUs (AMD EPYC).", "RPBE single point of a molecule in our DFT code, with a search for lower electronic states (2 atoms): 6 s on 8 vCPUs (AMD EPYC).", "HSE06-D3(BJ) single point of a molecule in our DFT code, with a search for lower electronic states (2 atoms): 12 s on 8 vCPUs (AMD EPYC).", "ωB97M-V single point of a molecule in our DFT code, with a search for lower electronic states (2 atoms): 30 s on 8 vCPUs (AMD EPYC).", "rev-vdW-DF2 single points on 3 structures in our DFT code, with a search for lower electronic states (112 atoms): 296 s on 16 vCPUs (AMD EPYC).", "RPBE single points on 3 structures in our DFT code, with a search for lower electronic states (112 atoms): 227 s on 16 vCPUs (AMD EPYC).", "HSE06-D3(BJ) single points on 3 structures in our DFT code, with a search for lower electronic states (112 atoms): 56 s on one H200.", "ωB97M-V single points on 3 structures in our DFT code, with a search for lower electronic states (112 atoms): 162 s on one H200.", "r²SCAN+rVV10 force constants by finite differences in our DFT code, 5 runs (110 to 112 atoms): 387 to 632 s each on 16 vCPUs (AMD EPYC).", "r²SCAN+rVV10 force constants by finite differences in our DFT code (2 atoms): 25 s on 8 vCPUs (AMD EPYC).", "HSE06-D3(BJ) single point in our DFT code, with a search for lower electronic states (112 atoms): 24 s on one H200.", "ωB97M-V single point in our DFT code, with a search for lower electronic states (112 atoms): 57 s on one H200."]}